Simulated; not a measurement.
{"material": "amorphous Mg₀.₆Hf₀.₄O₁.₄ on monolayer MoS₂", "family": "amorphous insulators on monolayer channels", "design": {"channel": "MoS2", "host": "Mg", "guest": "Hf", "share": 0.4, "nitrogen": 0}, "what": "one periodic stack of amorphous Mg₀.₆Hf₀.₄O₁.₄ and monolayer MoS₂, with two interfaces", "formula": "Hf21Mg31Mo12H8O77S24", "method": "A stack is periodic, with one perfect trigonal prismatic sheet of 12 formula units between the two faces of a film of the insulator. The film was melted and quenched alone by the learned potential PET-MAD, with every mass set to 25 u, and four hydrogens on each face, which extra anions balance (two H₂O in an oxide). Restraints kept it within 21 Å, the anions apart, and each hydrogen on an anion near its face. That potential, with D3's dispersion, laid the sheet on the film and set the stack's height. Then r²SCAN+rVV10 relaxed its atoms for up to about eight steps at Γ, and r²SCAN at one other k-point lined up the sheet and the film's middle by the potentials at their atoms. The insulator's edges are medians over 6 cells of the glass alone, which PET-MAD quenched and r²SCAN relaxed. They are from PBE0 with 1/ε∞ of exact exchange, in one snapshot of PET-MAD's zero-point and 300 K vibrations. The sheet is cut from the 2H crystal, as r²SCAN+rVV10 relaxes that. Its edges are the free sheet's in HSE06, each moved as spin–orbit coupling moves r²SCAN's. The code is our DFT code, but for the crystal, the spin–orbit shifts and the glass's ε∞, which are VASP's.", "check_against_measurements": {"summary": "This method failed its check, against 20 barriers for holes by photoemission on MoS₂ and WS₂ of one or more layers. A change of insulator was 1.31 eV off (root mean square), where 0.5 was allowed and predicting no change gives 1.28. The values were 1.0 eV off, and the worst, one each of TiO₂ and ZnO, 2.5 eV. Three changes of channel on silica were 0.95 eV off, against 0.57. Six conduction edges by internal photoemission were from 0.4 eV too low to 1.4 eV too high. These figures are from before hydrogen was tethered to the anions in the melt. The channel's gap, which the barrier for electrons subtracts, is unchecked, as are the density, the permittivity and the bonds.", "properties": {}}, "caveats": ["The barriers rest on the dipoles of the film's faces, which the potential and the assumed amount of hydrogen set, and the standard errors leave that out. The potential feels no long-range field, and nothing keeps a film unpolarised. So a stack's barriers are for the film's middle, between faces whose own can differ by 2 eV. An insulator that is grown on a sheet may meet it quite differently, and its screening of the sheet's gap isn't included.", "A stack has a gap if r²SCAN gives it over 0.3 eV at its one k-point. The others are averaged in, and the mean is unsound if they are the majority.", "By our own rule, a cell is partly crystallised if its cations' strongest Bragg peak is over half a perfect crystal's. Glassy ones have 0.15 to 0.4 of it, and some lie between.", "The hybrid's gaps of these glasses can miss those of real films by about 2 eV either way. Silica's is 9.9 eV against a measured 8.9 (Afanas'ev and Stesmans, 2000).", "The quick quench leaves defects in some films, such as molecules of water, or silicon with under four anions."], "this_stack": {"electron_barrier_ev": 3.459, "hole_barrier_ev": 0.665, "r2scan_gap_at_one_k_point_ev": 1.575}, "mean_of_all_stacks": {"electron_barrier_ev": 3.024, "hole_barrier_ev": 1.099, "percent_with_a_gap": 100.0}, "partly_crystallised": false, "strongest_bragg_peak_of_the_cations": 0.245, "closest_pair_across_without_hydrogen": {"atoms": "S–Mg", "angstrom": 2.92}, "hydrogens_on_no_anion": 0, "oxygens_with_two_or_more_hydrogens": 0, "quench_ps": 15.3, "structure_from_learned_potential": {"lattice_angstrom": [[11.0, 0.0, 0.0], [-5.5, 9.526, 0.0], [0.0, 0.0, 23.999]], "sites_fractional": [["Mo", 0.1798, 0.6538, 0.0575], ["S", 0.8477, 0.3216, 0.9933], ["S", 0.8474, 0.3208, 0.1235], ["Mo", 0.3475, 0.9882, 0.0574], ["S", 0.0129, 0.6543, 0.9935], ["S", 0.0147, 0.6542, 0.1232], ["Mo", 0.1793, 0.1538, 0.0583], ["S", 0.8475, 0.8215, 0.9947], ["S", 0.8475, 0.821, 0.124], ["Mo", 0.3463, 0.4878, 0.0574], ["S", 0.0134, 0.1538, 0.9936], ["S", 0.0151, 0.1562, 0.1236], ["Mo", 0.5142, 0.8213, 0.0577], ["S", 0.1792, 0.4871, 0.9927], ["S", 0.1806, 0.4885, 0.1225], ["Mo", 0.5144, 0.3201, 0.0575], ["S", 0.18, 0.9875, 0.9941], ["S", 0.1819, 0.9888, 0.1232], ["Mo", 0.6807, 0.6536, 0.0587], ["S", 0.3466, 0.3209, 0.9935], ["S", 0.3481, 0.3205, 0.1213], ["Mo", 0.8492, 0.9889, 0.0594], ["S", 0.5154, 0.6539, 0.9928], ["S", 0.5132, 0.6539, 0.1225], ["Mo", 0.6813, 0.1549, 0.0581], ["S", 0.3467, 0.8207, 0.9929], ["S", 0.3461, 0.8221, 0.1215], ["Mo", 0.847, 0.4871, 0.0586], ["S", 0.5148, 0.1531, 0.9921], ["S", 0.5137, 0.1541, 0.1221], ["Mo", 0.0143, 0.821, 0.0589], ["S", 0.6807, 0.4874, 0.9943], ["S", 0.6794, 0.4865, 0.1234], ["Mo", 0.0139, 0.3207, 0.0581], ["S", 0.6852, 0.9896, 0.995], ["S", 0.6799, 0.9883, 0.1232], ["O", 0.497, 0.436, 0.8045], ["O", 0.2457, 0.1295, 0.3631], ["Mg", 0.2703, 0.6946, 0.525], ["O", 0.6679, 0.2432, 0.3979], ["O", 0.8213, 0.974, 0.6357], ["Mg", 0.9619, 0.6832, 0.7255], ["O", 0.1817, 0.5057, 0.5529], ["O", 0.9762, 0.1192, 0.3936], ["Mg", 0.1891, 0.9821, 0.8311], ["Mg", 0.3023, 0.2872, 0.8139], ["Mg", 0.6146, 0.145, 0.7585], ["Mg", 0.8607, 0.7948, 0.4923], ["Mg", 0.6767, 0.2587, 0.5511], ["O", 0.8149, 0.613, 0.4436], ["Hf", 0.9347, 0.7472, 0.3768], ["Hf", 0.593, 0.4967, 0.7313], ["O", 0.334, 0.1668, 0.8741], ["Mg", 0.3643, 0.5771, 0.2892], ["Hf", 0.9997, 0.3053, 0.7803], ["Mg", 0.4952, 0.9795, 0.4667], ["O", 0.5756, 0.9486, 0.6498], ["O", 0.3057, 0.3056, 0.4595], ["O", 0.5493, 0.3968, 0.407], ["Mg", 0.3605, 0.1786, 0.5139], ["O", 0.826, 0.5376, 0.3384], ["Mg", 0.5218, 0.3714, 0.6086], ["O", 0.0497, 0.1343, 0.2745], ["Mg", 0.4732, 0.0873, 0.8732], ["O", 0.301, 0.7177, 0.7513], ["O", 0.7146, 0.5268, 0.652], ["Mg", 0.0684, 0.328, 0.4056], ["O", 0.6054, 0.9457, 0.769], ["Hf", 0.1921, 0.3322, 0.5228], ["Mg", 0.3495, 0.57, 0.7581], ["Mg", 0.4187, 0.8159, 0.8192], ["Mg", 0.9769, 0.387, 0.5446], ["O", 0.8165, 0.2314, 0.7189], ["O", 0.2414, 0.5011, 0.4386], ["O", 0.4063, 0.7333, 0.3508], ["O", 0.0677, 0.2438, 0.5968], ["Hf", 0.7963, 0.3792, 0.6721], ["Hf", 0.4577, 0.0404, 0.6403], ["O", 0.9582, 0.8524, 0.5657], ["O", 0.6484, 0.9761, 0.4234], ["Hf", 0.788, 0.7193, 0.6142], ["O", 0.5606, 0.6667, 0.736], ["O", 0.2422, 0.3888, 0.3451], ["O", 0.3212, 0.416, 0.2407], ["O", 0.5993, 0.2455, 0.6305], ["O", 0.8492, 0.3006, 0.6065], ["O", 0.3362, 0.0594, 0.5817], ["O", 0.6104, 0.7271, 0.6312], ["O", 0.4537, 0.7517, 0.5551], ["O", 0.6683, 0.3542, 0.7411], ["O", 0.03, 0.8906, 0.4418], ["Hf", 0.0413, 0.9971, 0.7221], ["O", 0.5973, 0.0514, 0.5398], ["O", 0.2038, 0.3958, 0.796], ["O", 0.9634, 0.8071, 0.6672], ["O", 0.4906, 0.044, 0.3297], ["Mg", 0.1925, 0.8672, 0.4593], ["Mg", 0.5783, 0.5942, 0.8588], ["O", 0.0898, 0.857, 0.7623], ["Hf", 0.2215, 0.6474, 0.3915], ["O", 0.3402, 0.9377, 0.8265], ["Hf", 0.4012, 0.4654, 0.4057], ["O", 0.7952, 0.6113, 0.772], ["O", 0.7115, 0.6446, 0.542], ["O", 0.3254, 0.7884, 0.4522], ["Mg", 0.2824, 0.8871, 0.7456], ["O", 0.8362, 0.9312, 0.7517], ["Hf", 0.603, 0.7852, 0.389], ["Hf", 0.2503, 0.2473, 0.2968], ["O", 0.9971, 0.4591, 0.3939], ["Mg", 0.6225, 0.4777, 0.3287], ["O", 0.026, 0.8766, 0.8763], ["O", 0.988, 0.5428, 0.6863], ["O", 0.6936, 0.9409, 0.3149], ["O", 0.6396, 0.2194, 0.836], ["Mg", 0.1952, 0.6381, 0.6813], ["O", 0.1172, 0.75, 0.385], ["Mg", 0.9483, 0.4617, 0.3137], ["O", 0.3516, 0.3921, 0.5834], ["Hf", 0.1448, 0.8949, 0.6008], ["O", 0.799, 0.8317, 0.3911], ["O", 0.5505, 0.3334, 0.5304], ["O", 0.151, 0.0776, 0.6505], ["O", 0.0492, 0.2152, 0.7097], ["O", 0.1478, 0.12, 0.5205], ["O", 0.5755, 0.9471, 0.8762], ["O", 0.8554, 0.2562, 0.3054], ["O", 0.5328, 0.5937, 0.337], ["O", 0.4203, 0.6402, 0.8452], ["O", 0.4032, 0.7391, 0.2409], ["O", 0.7352, 0.5449, 0.877], ["Hf", 0.8119, 0.4311, 0.4246], ["O", 0.1617, 0.7889, 0.5374], ["Mg", 0.3999, 0.5894, 0.6038], ["Hf", 0.6609, 0.8615, 0.7021], ["O", 0.1531, 0.5748, 0.301], ["O", 0.9998, 0.2635, 0.4855], ["Mg", 0.842, 0.0756, 0.4591], ["O", 0.8299, 0.3889, 0.5011], ["O", 0.1799, 0.1162, 0.7771], ["O", 0.3724, 0.0645, 0.4495], ["O", 0.2499, 0.8378, 0.6554], ["Mg", 0.4888, 0.8878, 0.2934], ["O", 0.4608, 0.2958, 0.304], ["O", 0.4381, 0.0642, 0.7181], ["Mg", 0.6899, 0.1103, 0.3515], ["O", 0.2733, 0.5093, 0.6725], ["O", 0.9392, 0.4382, 0.8097], ["Mg", 0.9037, 0.1826, 0.6524], ["Hf", 0.9014, 0.9944, 0.3242], ["Hf", 0.7545, 0.4223, 0.8216], ["Mg", 0.9825, 0.0425, 0.5711], ["O", 0.9145, 0.1532, 0.8342], ["Mg", 0.1353, 0.0954, 0.4344], ["Mg", 0.6212, 0.506, 0.4856], ["O", 0.7258, 0.7936, 0.8575], ["O", 0.4255, 0.3634, 0.6846], ["Hf", 0.6396, 0.9075, 0.5722], ["Hf", 0.4529, 0.1752, 0.3736], ["Hf", 0.2245, 0.3024, 0.6578], ["O", 0.5383, 0.6354, 0.4482], ["Mg", 0.8607, 0.7309, 0.8421], ["O", 0.9537, 0.853, 0.3076], ["O", 0.8036, 0.9479, 0.5202], ["Hf", 0.749, 0.9659, 0.8269], ["H", 0.3586, 0.421, 0.2041], ["H", 0.1932, 0.6474, 0.2729], ["H", 0.4131, 0.7431, 0.2013], ["H", 0.8975, 0.2277, 0.2768], ["H", 0.0122, 0.9016, 0.9129], ["H", 0.3286, 0.5705, 0.8585], ["H", 0.5698, 0.9029, 0.9115], ["H", 0.3132, 0.1832, 0.9113]]}, "structure_after_r2scan": {"lattice_angstrom": [[11.0, 0.0, 0.0], [-5.5, 9.526, 0.0], [0.0, 0.0, 23.999]], "sites_fractional": [["Mo", 0.1513, 0.5771, 0.0562], ["S", 0.8196, 0.2444, 0.992], ["S", 0.8195, 0.2453, 0.1225], ["Mo", 0.3193, 0.9121, 0.0573], ["S", 0.9845, 0.578, 0.9913], ["S", 0.9859, 0.5773, 0.122], ["Mo", 0.1519, 0.0771, 0.0589], ["S", 0.8201, 0.745, 0.9924], ["S", 0.8204, 0.7439, 0.123], ["Mo", 0.3186, 0.4126, 0.0584], ["S", 0.9865, 0.0773, 0.9931], ["S", 0.9855, 0.0784, 0.1236], ["Mo", 0.4858, 0.7449, 0.0572], ["S", 0.1525, 0.4103, 0.992], ["S", 0.1514, 0.4125, 0.1227], ["Mo", 0.4868, 0.2459, 0.0587], ["S", 0.1537, 0.9127, 0.9929], ["S", 0.1529, 0.9102, 0.1232], ["Mo", 0.6539, 0.5782, 0.0573], ["S", 0.3183, 0.2455, 0.9954], ["S", 0.3191, 0.2455, 0.1239], ["Mo", 0.8204, 0.9108, 0.0584], ["S", 0.4864, 0.5777, 0.9922], ["S", 0.4878, 0.5799, 0.1222], ["Mo", 0.6533, 0.0787, 0.0575], ["S", 0.3195, 0.7456, 0.9915], ["S", 0.3163, 0.7434, 0.1207], ["Mo", 0.8187, 0.4112, 0.057], ["S", 0.4865, 0.0805, 0.9923], ["S", 0.4863, 0.0776, 0.1229], ["Mo", 0.9865, 0.7449, 0.0573], ["S", 0.6515, 0.4107, 0.9922], ["S", 0.6542, 0.4126, 0.1231], ["Mo", 0.9861, 0.2448, 0.0576], ["S", 0.6549, 0.9113, 0.9939], ["S", 0.6524, 0.9116, 0.1228], ["O", 0.5108, 0.4563, 0.806], ["O", 0.2522, 0.1519, 0.3632], ["Mg", 0.2758, 0.7147, 0.5255], ["O", 0.674, 0.2608, 0.3976], ["O", 0.8254, 0.9927, 0.6353], ["Mg", 0.9655, 0.7036, 0.7265], ["O", 0.1879, 0.5246, 0.5525], ["O", 0.9812, 0.1375, 0.393], ["Mg", 0.1954, 0.0027, 0.8324], ["Mg", 0.3149, 0.308, 0.8119], ["Mg", 0.6257, 0.1682, 0.759], ["Mg", 0.8682, 0.812, 0.4931], ["Mg", 0.6825, 0.2777, 0.5514], ["O", 0.82, 0.6313, 0.4438], ["Hf", 0.9404, 0.7656, 0.3766], ["Hf", 0.6017, 0.5173, 0.7317], ["O", 0.3477, 0.1859, 0.8725], ["Mg", 0.3668, 0.5919, 0.2894], ["Hf", 0.0083, 0.327, 0.7804], ["Mg", 0.5022, 0.9992, 0.4654], ["O", 0.582, 0.9715, 0.6499], ["O", 0.314, 0.3249, 0.4602], ["O", 0.5557, 0.414, 0.406], ["Mg", 0.3683, 0.1981, 0.5137], ["O", 0.8319, 0.5573, 0.3381], ["Mg", 0.5293, 0.3925, 0.6087], ["O", 0.0543, 0.1551, 0.2736], ["Mg", 0.4808, 0.1007, 0.8713], ["O", 0.3103, 0.7381, 0.7505], ["O", 0.7233, 0.5491, 0.6536], ["Mg", 0.0732, 0.3458, 0.4057], ["O", 0.6115, 0.9665, 0.769], ["Hf", 0.1994, 0.3512, 0.5229], ["Mg", 0.3567, 0.5895, 0.7547], ["Mg", 0.4253, 0.8325, 0.8189], ["Mg", 0.9823, 0.4042, 0.5444], ["O", 0.8267, 0.2537, 0.7199], ["O", 0.2475, 0.5183, 0.4378], ["O", 0.4115, 0.7511, 0.3506], ["O", 0.074, 0.2625, 0.597], ["Hf", 0.804, 0.4, 0.6727], ["Hf", 0.4625, 0.0615, 0.643], ["O", 0.965, 0.8737, 0.5666], ["O", 0.6537, 0.9933, 0.4221], ["Hf", 0.7942, 0.7419, 0.615], ["O", 0.5693, 0.6871, 0.7372], ["O", 0.2486, 0.4078, 0.3437], ["O", 0.3318, 0.4328, 0.238], ["O", 0.6058, 0.2659, 0.6318], ["O", 0.8561, 0.3216, 0.607], ["O", 0.3452, 0.0814, 0.5824], ["O", 0.6146, 0.7463, 0.6317], ["O", 0.4583, 0.7724, 0.5561], ["O", 0.6782, 0.3759, 0.7422], ["O", 0.036, 0.9094, 0.4418], ["Hf", 0.0471, 0.0174, 0.7226], ["O", 0.6068, 0.072, 0.538], ["O", 0.2141, 0.4179, 0.7959], ["O", 0.9685, 0.8294, 0.6688], ["O", 0.4964, 0.0623, 0.329], ["Mg", 0.199, 0.8865, 0.4588], ["Mg", 0.5912, 0.6195, 0.8569], ["O", 0.0919, 0.8746, 0.7655], ["Hf", 0.2279, 0.6661, 0.3918], ["O", 0.3401, 0.9483, 0.8287], ["Hf", 0.4064, 0.4822, 0.4053], ["O", 0.8015, 0.6325, 0.7748], ["O", 0.7183, 0.6623, 0.5435], ["O", 0.3313, 0.8064, 0.4522], ["Mg", 0.2862, 0.9051, 0.7468], ["O", 0.8416, 0.9529, 0.7513], ["Hf", 0.6087, 0.8017, 0.3884], ["Hf", 0.2551, 0.2641, 0.2964], ["O", 0.0024, 0.4771, 0.3941], ["Mg", 0.6284, 0.4963, 0.3279], ["O", 0.0341, 0.9098, 0.8816], ["O", 0.9944, 0.5647, 0.6873], ["O", 0.7001, 0.9591, 0.3139], ["O", 0.6481, 0.2399, 0.8372], ["Mg", 0.2009, 0.6591, 0.6808], ["O", 0.1219, 0.7666, 0.3849], ["Mg", 0.9546, 0.4808, 0.3139], ["O", 0.3582, 0.4109, 0.5841], ["Hf", 0.1531, 0.9186, 0.6008], ["O", 0.8051, 0.8501, 0.3902], ["O", 0.5575, 0.3532, 0.5307], ["O", 0.1619, 0.0995, 0.6525], ["O", 0.0557, 0.2339, 0.7103], ["O", 0.1555, 0.1384, 0.5213], ["O", 0.5849, 0.9697, 0.8764], ["O", 0.8606, 0.2759, 0.3045], ["O", 0.5383, 0.6116, 0.3362], ["O", 0.4306, 0.6611, 0.847], ["O", 0.421, 0.7573, 0.2403], ["O", 0.7486, 0.5692, 0.8807], ["Hf", 0.8168, 0.4491, 0.4245], ["O", 0.1691, 0.8112, 0.5377], ["Mg", 0.4054, 0.6085, 0.6039], ["Hf", 0.6655, 0.882, 0.7019], ["O", 0.16, 0.5933, 0.2998], ["O", 0.0059, 0.2797, 0.4858], ["Mg", 0.8455, 0.0931, 0.4586], ["O", 0.8354, 0.4066, 0.5007], ["O", 0.1846, 0.1351, 0.7786], ["O", 0.379, 0.0839, 0.4486], ["O", 0.2554, 0.8609, 0.6568], ["Mg", 0.4968, 0.9056, 0.2937], ["O", 0.4668, 0.3141, 0.3024], ["O", 0.4451, 0.0844, 0.7211], ["Mg", 0.6968, 0.1291, 0.3509], ["O", 0.2782, 0.5286, 0.6726], ["O", 0.9453, 0.4573, 0.8112], ["Mg", 0.9108, 0.2027, 0.6526], ["Hf", 0.9073, 0.0125, 0.3239], ["Hf", 0.7618, 0.4439, 0.8232], ["Mg", 0.9858, 0.0624, 0.5693], ["O", 0.9229, 0.1745, 0.8343], ["Mg", 0.1408, 0.1139, 0.4346], ["Mg", 0.6276, 0.5259, 0.4859], ["O", 0.7395, 0.8199, 0.8592], ["O", 0.4322, 0.3853, 0.6861], ["Hf", 0.6448, 0.9285, 0.5721], ["Hf", 0.4603, 0.1951, 0.3731], ["Hf", 0.2308, 0.3205, 0.6578], ["O", 0.5441, 0.6521, 0.4477], ["Mg", 0.8755, 0.7563, 0.8442], ["O", 0.9644, 0.8746, 0.3077], ["O", 0.8073, 0.9643, 0.5197], ["Hf", 0.7578, 0.9879, 0.8257], ["H", 0.4083, 0.4497, 0.2138], ["H", 0.1956, 0.6698, 0.2734], ["H", 0.4379, 0.7576, 0.2013], ["H", 0.9065, 0.2472, 0.2774], ["H", 0.0054, 0.9639, 0.9036], ["H", 0.3374, 0.5824, 0.854], ["H", 0.5784, 0.9173, 0.9096], ["H", 0.3298, 0.2089, 0.9092]]}, "definitions": "The barrier for holes is the channel's valence edge less the insulator's, and that for electrons is the insulator's conduction edge less the channel's. By our own rule, the glass's valence edge passes over one filled level for every 20 anions, which in oxides usually puts it 0.2 to 0.7 eV under the highest, and with nitrogen can put it further. Its conduction edge passes over up to as many empty levels that are spread over fewer than ten atoms.", "run_times": ["r²SCAN and HSE06 on the channel in our DFT code, 2 runs (3 to 12 atoms): 8 to 30 s each on 16 vCPUs (AMD EPYC, Intel Xeon).", "melt, quench and vibrations of the glass with PET-MAD, 6 runs (113 atoms): 3,678 to 3,972 s each on 4 vCPUs (AMD EPYC).", "r²SCAN relaxation of the glass in our DFT code, 6 runs (113 atoms): 161 to 482 s each on 16 vCPUs (AMD EPYC, Intel Xeon).", "levels of the glass in our DFT code, once with HSE06 and twice with dielectric-dependent PBE0, 6 runs (113 atoms): 420 to 601 s each on 16 vCPUs (AMD EPYC).", "melt and quench of the film with PET-MAD, 16 runs (137 atoms): 1,039 to 3,076 s each on 4 vCPUs (AMD EPYC, Intel Xeon).", "relaxation of the sheet on the film with PET-MAD and D3, 16 runs (173 atoms): 224 to 671 s each on 4 vCPUs (AMD EPYC, Intel Xeon).", "r²SCAN+rVV10 relaxation of the stack in our DFT code, 16 runs (173 atoms): 75 to 170 s each on 16 vCPUs (AMD EPYC, Intel Xeon)."]}